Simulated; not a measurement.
{"formula": "Ca2LaSiN", "space_group": "P4/mmm", "property": "plasma frequency and Fermi velocity", "method": {"name": "r²SCAN", "program": "The DFT code and BoltzTraP2 26.3.1", "known_error": "In our tests on 28 metals, its plasma frequencies missed the measured ones by 13% in the median and were mostly too high, most of all in the magnets Fe and FeSn, at 1.7 and 2.6 times the measured."}, "notes": ["BoltzTraP2 interpolated the bands from 2730 irreducible k-points. The sums over the Fermi surface are at 300 K, without spin–orbit coupling. The plasma frequency is Drude's, unscreened. All electrons are taken to have one mean free path λ, which isn't calculated. Correlations that make electrons heavier are left out."], "caution": "Some of these results are doubtful; see the notes after them.", "values": {"plasma_frequency_eV": 0.77, "rms_fermi_velocity_1e5_m_per_s": 4.8, "resistivity_times_mean_free_path_1e-16_ohm_m2": 424, "lowest_plasma_frequency_eV": 0.4, "highest_plasma_frequency_eV": 0.89, "resistivity_times_mean_free_path_along_best_axis_1e-16_ohm_m2": 323, "resistivity_times_mean_free_path_along_worst_axis_1e-16_ohm_m2": null}, "structure": {"cell": {"a": 4.793, "c": 5.008}, "sites": [["Ca", "2e", 0, 0.5, 0.5], ["La", "1a", 0, 0, 0], ["Si", "1c", 0.5, 0.5, 0], ["N", "1b", 0, 0, 0.5]], "relaxed_in": "r²SCAN", "starting_structure": "a calculated one from the Open Quantum Materials Database"}, "ground_state": {"method": "r²SCAN", "program": "dft", "energy_above_hull_meV_per_atom": 0, "magnetic_order": "none"}, "notes_on_the_results": {"notes": ["The plasma frequency is 0.89 eV in the ab plane and 0.40 along c, with a root mean square of 0.77. On their own k-mesh, these sums have 0.022 states per eV and atom at the Fermi level.", "The resistivity times λ is 323 × 10⁻¹⁶ Ω m² in the ab plane and 1100 along c, with a harmonic mean of 424. A product of over 999 isn't given as a value, since it is only rough, and the k-mesh's noise can make it far too low.", "In this method it has few carriers, whose number rests on a slight overlap of the bands, so these figures are only rough.", "The remaining notes are on the crystal's structure and ground state.", "The ground state's bands, in r²SCAN, touch or overlap only slightly, and that functional can close a real gap."]}, "run_times": {"this_property": ["r²SCAN single point with band energies, 6 runs (5 atoms, 360 k-points): from 9 s to 13 s (both of those: bands at 320 k-points) on 4 vCPUs (AMD EPYC), summing to 71 s.", "r²SCAN single point with band energies, 3 runs (5 atoms, 360 k-points): from 7 s (bands at 420 k-points) to 18 s (bands at 2,730 k-points) on 16 vCPUs (AMD EPYC), summing to 35 s.", "BoltzTraP2, band interpolation and Boltzmann transport, 5 runs (5 atoms, 3 bands): from 3 s (70 irreducible k-points) to 61 s (2,730 irreducible k-points) on 4 vCPUs (Intel Xeon), summing to 79 s.", "Together these used 19 vCPU-minutes."]}}